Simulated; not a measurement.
{"formula": "CrMnP", "space_group": "P-62m", "property": "Bader charges", "method": {"name": "r²SCAN, with Bader's analysis of the density", "program": "our DFT code", "known_error": "In our tests on over 100 crystals, our DFT code's and VASP's mean charges of an element differed by 0.01 e in the median, and by about 0.3 e at most, in perchlorates, where our DFT code's match a calculation with all the electrons."}, "notes": ["Sites are numbered by element in the order of the structure's list, and are given only where an element's atoms differ by 0.05 e or more.", "A Bader charge is not an oxidation state: in a salt it's usually smaller, and in an alloy it also counts how the atoms share the space.", "Our own script averages the atoms' charges, and gives any maximum of the density on a bond between two like atoms of a non-metal or metalloid to those atoms.", "Electrons between the atoms, as in an electride, count as an atom's unless the density has a maximum there.", "The remaining notes are on the crystal's structure and ground state.", "r²SCAN puts the magnetic metals Cr, Fe and Co too low in energy beside many of their compounds, so one that has been made can seem unstable, most of all where that element is among its competing phases.", "r²SCAN can give a metal moments that are too large, or that the real one lacks, and can choose the wrong order.", "r²SCAN's large moments on Cr or Mn made several metals' volumes over 5% too large in our tests."], "caution": "The crystal's structure or ground state is in some doubt; see the notes after the results.", "structure": {"cell": {"a": 6.247, "c": 3.631}, "sites": [["Cr", "3f", 0.3936, 0, 0], ["Mn", "3g", 0.7419, 0, 0.5], ["P", "1a", 0, 0, 0], ["P", "2d", "1/3", "2/3", 0.5]], "relaxed_in": "r²SCAN", "starting_structure": "a calculated one from the Open Quantum Materials Database"}, "values": {"mean_charges_e": {"Cr": 0.88, "Mn": 0.57, "P": -1.45}, "charges_of_unlike_sites_e": {"P1": -1.53, "P2": -1.41}, "mean_basin_volumes_Å3": {"Cr": 11.3, "Mn": 11.3, "P": 18.3}}, "ground_state": {"method": "r²SCAN", "program": "our DFT code", "energy_above_hull_meV_per_atom": 21, "magnetic_order": "ferrimagnetic"}, "notes_on_the_results": {"notes": ["The remaining notes are on the crystal's structure and ground state.", "The crystal lies 21 meV per atom above another structure of this formula, one built by analogy with a form of CrFeP, in space group Pnma."]}, "run_times": {"this_property": ["Our DFT code, r²SCAN single point with Bader charges (9 atoms, 896 k-points, spin-polarised): 97 s on 4 vCPUs (AMD EPYC)."]}}